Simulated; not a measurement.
{"material": "amorphous SiO₂/largely crystalline HfO₂ with an oxide layer of 50% In and 50% U", "family": "dipole layers between amorphous silica and largely crystalline hafnia", "design": {"dopant": "U", "codopant": "In", "share": 50}, "added_cations_1e14_per_cm2": {"In": 3.63, "U": 3.63}, "method": "Learned potentials made this structure. NEP89 quenched the two films, and PET-MAD relaxed them, and then, with every mass set to 25 u, melted the middle of the stack at 5000 K, held it at 3200 K for 4.5 ps, cooled it to 1400 K in 9 ps and then to 100 K, and relaxed it. r²SCAN at 500 eV (PAW, Γ point, dipole correction) then relaxed it for up to 12 steps, towards 0.12 eV/Å. Atoms tagged 0 stayed where the potentials put them, and those tagged 2 moved as one body. The undoped stacks' and crystalline oxides' values were calculated beforehand in the DFT code, with the same PAW files. A threshold shift is the vacuum step of a blank, which is the same stack with a layer of HfO₂, less this stack's.", "check_against_measurements": "This method missed its check: for six elements, differences between mean shifts were 0.32 V off, where 0.25 was allowed and predicting no change gives 0.44. That supports a large change's direction, and not its size. The other quantities are unchecked. No measured shift was compared for In. No measured shift was compared for U.", "limits": "There is no silicon channel, gate metal or fixed charge, and the layer was put at the interface by hand. The potentials have no explicit long-range electrostatics. PET-MAD's energies favour large dipoles more than r²SCAN's do, so it probably exaggerates differences between layers. The slab's free faces can set its gap. The melt's height is fixed by an assumed volume for each oxide, which the added thickness mostly repeats.", "note": "This is one small glass. Its step scatters from glass to glass by 0.6 to 1.2 V, depending on the layer, so only the mean of many is a prediction. A state's shares are as the DFT code divides it among the atoms, and another division would give other shares.", "zero_of_the_shifts": "The blank only adds HfO₂ to HfO₂, which should shift nothing, yet its vacuum step lies 0.26 ± 0.05 V from that of the stack with no layer, for an unknown cause. So the zero of these shifts is unsure by about that much, and those from the blank were mostly more negative than the measured ones. This layer's mean shift is negative from the blank and positive from the stack with no layer, so the calculation doesn't show which way it moves a threshold.", "threshold_shift_of_all_cells_V": {"mean": -0.14, "standard_error": 0.062, "cells": 125, "mean_from_the_stack_with_no_layer": 0.115}, "r2SCAN": {"vacuum_step_hafnia_less_silica_eV": -0.727, "slab_gap_eV": 1.58, "highest_filled_state_shares": {"Si": 0.0, "O": 0.94, "Hf": 0.04, "In": 0.0, "U": 0.01}, "lowest_empty_state_shares": {"Si": 0.0, "O": 0.08, "Hf": 0.0, "In": 0.0, "U": 0.92}, "threshold_shift_V": -1.139, "largest_force_left_eV_per_angstrom": 0.458, "dopants": {"In": {"effective_coordination_number": 4.58, "oxygen_bond_angstrom": 2.117, "share_of_its_oxygens_on_Si": 0.22, "share_of_its_oxygens_on_Hf": 0.56}, "U": {"effective_coordination_number": 3.71, "oxygen_bond_angstrom": 1.95, "share_of_its_oxygens_on_Si": 0.31, "share_of_its_oxygens_on_Hf": 0.25}}, "Si_O_Si_bridges": 42, "oxygens_on_one_Si": 12, "O_O_bonds": 0}, "structure_from_the_learned_potentials": {"cell_angstrom": [10.5, 10.5, 30.0], "elements": "Si O O O O Si O Si O O O O O O O O Si O O O O Si Si O Si Si Si Si O O O O O O O O O Si O O O Si Si O O O Si O Si Si Si Si O O Si O O O O O O O Si Si O O Si Si O Si O O O O O O O Hf O O O O O O Hf Hf Hf Hf Hf Hf Hf O O Hf Hf Hf Hf Hf Hf Hf Hf Hf Hf O O O O O Hf O O O Hf O O Hf O O O O O O O O O O O O O Hf O O Hf O O O O O Hf O O O O O In U O O O U O O O O In U O In O O U O O O O O O O O In", "tags": "00000110011001011111111110001000100000011011111001110100100101001111111022111212111212111222212111111221221221112122111222122212221122221112211211111111111111111111111111", "positions_angstrom": [[9.438, 1.567, 7.495], [3.667, 6.087, 7.654], [10.252, 8.343, 5.874], [7.912, 2.169, 7.648], [0.241, 3.894, 8.776], [10.257, 9.408, 11.922], [7.103, 0.542, 11.854], [0.986, 3.529, 7.402], [6.335, 0.138, 7.409], [9.207, 4.158, 10.806], [3.542, 3.956, 15.559], [3.45, 8.221, 9.177], [4.907, 9.695, 5.517], [1.496, 2.241, 10.712], [9.073, 8.654, 8.373], [4.517, 0.93, 15.118], [2.357, 8.279, 13.057], [8.997, 9.5, 12.948], [0.826, 5.696, 10.669], [8.206, 7.291, 16.817], [5.795, 3.029, 17.155], [6.373, 6.932, 10.907], [6.229, 1.651, 11.034], [7.363, 0.377, 14.606], [10.187, 4.98, 9.822], [6.342, 1.71, 7.764], [2.511, 9.424, 8.587], [1.383, 8.343, 6.078], [4.192, 6.366, 14.178], [2.467, 2.821, 7.525], [5.47, 8.047, 7.458], [5.261, 2.635, 6.948], [5.644, 7.594, 12.177], [9.355, 0.16, 6.714], [1.267, 4.969, 6.728], [10.402, 2.577, 6.639], [9.43, 6.233, 9.114], [3.481, 10.419, 5.929], [10.253, 1.352, 8.889], [1.837, 10.34, 9.695], [5.403, 6.58, 9.652], [2.72, 5.62, 6.408], [7.57, 3.987, 14.68], [6.898, 3.062, 11.408], [6.027, 1.686, 9.401], [6.327, 7.787, 14.726], [5.054, 7.665, 13.701], [7.583, 8.795, 6.129], [6.082, 9.27, 6.594], [8.103, 0.361, 13.175], [6.88, 6.855, 16.001], [9.038, 7.719, 9.675], [2.229, 6.995, 5.644], [10.232, 0.315, 11.152], [9.071, 9.065, 6.785], [2.196, 9.582, 5.359], [3.298, 4.94, 10.611], [1.453, 8.596, 7.684], [3.56, 4.339, 5.741], [7.553, 7.861, 10.304], [3.37, 10.364, 7.569], [10.066, 8.209, 10.84], [4.518, 7.212, 8.466], [3.714, 2.834, 6.428], [1.876, 5.057, 12.938], [7.074, 5.591, 11.431], [2.209, 5.754, 11.466], [7.897, 4.264, 11.724], [2.607, 7.286, 11.786], [0.737, 0.982, 10.103], [4.706, 1.598, 11.643], [3.457, 1.497, 5.498], [0.202, 9.689, 22.615], [3.706, 1.915, 22.823], [5.61, 6.622, 17.016], [0.344, 0.804, 18.911], [5.392, 3.252, 20.914], [7.205, 0.443, 24.203], [5.69, 0.566, 17.522], [7.201, 9.689, 22.616], [5.699, 0.509, 20.395], [1.902, 0.575, 20.838], [0.044, 0.688, 15.431], [5.453, 6.85, 24.634], [7.22, 4.563, 20.509], [3.704, 0.441, 24.202], [9.126, 2.09, 19.253], [7.229, 9.734, 20.555], [0.236, 4.848, 20.429], [1.953, 8.28, 23.099], [8.954, 3.033, 23.119], [8.952, 4.407, 24.588], [1.954, 1.593, 24.639], [6.962, 1.501, 16.255], [5.453, 8.28, 23.099], [0.161, 9.808, 20.471], [1.968, 2.008, 19.399], [5.369, 2.042, 19.047], [5.501, 7.152, 19.254], [3.713, 4.668, 20.517], [3.662, 9.81, 20.523], [7.202, 5.699, 24.214], [3.702, 5.7, 24.213], [2.428, 1.26, 17.032], [8.952, 6.848, 24.634], [5.452, 9.654, 24.566], [6.299, 2.967, 14.504], [1.951, 4.407, 24.588], [5.454, 3.032, 23.12], [8.996, 8.505, 21.011], [5.399, 8.507, 20.994], [5.456, 5.807, 20.805], [0.203, 5.699, 24.212], [3.826, 8.531, 18.935], [3.701, 4.44, 22.634], [0.204, 0.443, 24.202], [2.014, 3.285, 20.984], [8.524, 1.067, 17.485], [9.201, 1.604, 13.203], [0.202, 4.441, 22.632], [5.453, 4.408, 24.587], [7.204, 4.441, 22.633], [3.664, 3.285, 18.913], [0.203, 1.918, 22.823], [8.956, 9.652, 24.567], [1.952, 6.849, 24.632], [0.607, 4.132, 15.237], [3.703, 7.163, 22.817], [0.202, 7.162, 22.815], [8.953, 8.278, 23.099], [7.281, 2.927, 19.2], [7.102, 5.822, 18.918], [1.955, 3.032, 23.119], [8.954, 1.592, 24.641], [7.203, 7.162, 22.816], [7.205, 1.917, 22.825], [9.026, 3.303, 20.991], [7.132, 5.365, 15.335], [8.795, 7.136, 18.858], [5.456, 1.592, 24.641], [1.954, 9.654, 24.567], [1.862, 8.576, 20.77], [8.934, 5.792, 20.549], [3.698, 9.688, 22.614], [2.047, 7.225, 18.72], [3.507, 10.218, 16.962], [0.17, 6.268, 18.787], [2.4, 6.181, 16.673], [8.364, 4.267, 13.282], [2.328, 5.6, 14.87], [2.052, 2.129, 13.848], [8.824, 0.541, 20.482], [3.91, 5.856, 18.789], [1.23, 9.357, 12.623], [10.316, 10.147, 17.18], [4.201, 2.41, 14.063], [2.024, 5.808, 20.541], [4.656, 4.742, 17.158], [3.835, 8.823, 13.533], [1.648, 7.477, 14.284], [0.056, 2.424, 14.527], [1.713, 9.112, 17.306], [3.618, 0.744, 19.086], [7.11, 8.457, 19.042], [9.933, 8.877, 18.73], [8.544, 3.022, 15.57], [4.403, 8.829, 16.332], [0.276, 3.342, 19.019], [4.109, 3.813, 12.906], [3.314, 2.98, 10.982]]}, "structure_after_r2SCAN": {"cell_angstrom": [10.5, 10.5, 30.0], "elements": "Si O O O O Si O Si O O O O O O O O Si O O O O Si Si O Si Si Si Si O O O O O O O O O Si O O O Si Si O O O Si O Si Si Si Si O O Si O O O O O O O Si Si O O Si Si O Si O O O O O O O Hf O O O O O O Hf Hf Hf Hf Hf Hf Hf O O Hf Hf Hf Hf Hf Hf Hf Hf Hf Hf O O O O O Hf O O O Hf O O Hf O O O O O O O O O O O O O Hf O O Hf O O O O O Hf O O O O O In U O O O U O O O O In U O In O O U O O O O O O O O In", "tags": "00000110011001011111111110001000100000011011111001110100100101001111111022111212111212111222212111111221221221112122111222122212221122221112211211111111111111111111111111", "positions_angstrom": [[9.438, 1.567, 7.495], [3.667, 6.087, 7.654], [10.252, 8.343, 5.874], [7.912, 2.169, 7.648], [0.241, 3.894, 8.776], [10.31, 9.372, 11.868], [7.237, 0.53, 11.718], [0.986, 3.529, 7.402], [6.335, 0.138, 7.409], [9.174, 4.142, 10.844], [3.33, 3.694, 15.45], [3.45, 8.221, 9.177], [4.907, 9.695, 5.517], [1.557, 2.253, 10.652], [9.073, 8.654, 8.373], [4.417, 0.562, 15.031], [2.315, 8.084, 12.992], [9.024, 9.405, 12.85], [0.83, 5.649, 10.62], [8.027, 6.837, 16.786], [5.449, 2.439, 17.011], [6.375, 6.899, 10.906], [6.249, 1.589, 10.993], [7.214, 0.064, 14.399], [10.144, 4.952, 9.827], [6.342, 1.71, 7.764], [2.511, 9.424, 8.587], [1.383, 8.343, 6.078], [4.053, 6.106, 14.07], [2.467, 2.821, 7.525], [5.47, 8.047, 7.458], [5.261, 2.635, 6.948], [5.597, 7.502, 12.18], [9.355, 0.16, 6.714], [1.267, 4.969, 6.728], [10.402, 2.577, 6.639], [9.43, 6.233, 9.114], [3.481, 10.419, 5.929], [10.253, 1.352, 8.889], [1.843, 10.339, 9.692], [5.411, 6.571, 9.64], [2.72, 5.62, 6.408], [7.388, 3.601, 14.69], [6.792, 3.057, 11.335], [5.979, 1.683, 9.368], [6.203, 7.434, 14.743], [4.952, 7.421, 13.684], [7.583, 8.795, 6.129], [6.082, 9.27, 6.594], [8.138, 0.26, 13.096], [6.671, 6.464, 16.007], [9.034, 7.712, 9.665], [2.229, 6.995, 5.644], [10.301, 0.324, 11.181], [9.071, 9.065, 6.785], [2.196, 9.582, 5.359], [3.332, 4.825, 10.52], [1.453, 8.596, 7.684], [3.56, 4.339, 5.741], [7.562, 7.845, 10.332], [3.37, 10.364, 7.569], [10.121, 8.204, 10.764], [4.518, 7.212, 8.466], [3.714, 2.834, 6.428], [1.84, 4.887, 12.819], [7.082, 5.568, 11.424], [2.229, 5.616, 11.37], [7.831, 4.205, 11.742], [2.63, 7.14, 11.709], [0.76, 0.997, 10.093], [4.724, 1.415, 11.576], [3.457, 1.497, 5.498], [-0.154, 8.895, 22.458], [3.35, 1.121, 22.666], [5.344, 6.285, 16.966], [-0.025, 0.046, 18.758], [5.074, 2.486, 20.764], [6.849, -0.351, 24.046], [5.43, -0.026, 17.346], [6.845, 8.895, 22.459], [5.26, -0.25, 20.214], [1.589, -0.196, 20.628], [-0.228, 0.03, 15.275], [5.097, 6.056, 24.477], [6.865, 3.804, 20.354], [3.348, -0.353, 24.045], [8.784, 1.339, 19.099], [6.842, 9.034, 20.43], [-0.104, 4.027, 20.312], [1.597, 7.486, 22.942], [8.598, 2.239, 22.962], [8.596, 3.613, 24.431], [1.599, 0.799, 24.482], [6.662, 0.989, 16.096], [5.098, 7.486, 22.942], [-0.15, 9.075, 20.335], [1.611, 1.281, 19.178], [5.006, 1.328, 18.876], [5.152, 6.476, 19.156], [3.402, 3.882, 20.37], [3.316, 9.081, 20.338], [6.847, 4.905, 24.056], [3.347, 4.906, 24.056], [1.927, 0.957, 16.837], [8.597, 6.055, 24.477], [5.096, 8.86, 24.409], [6.11, 2.581, 14.395], [1.595, 3.613, 24.431], [5.098, 2.238, 22.963], [8.629, 7.706, 20.804], [5.041, 7.767, 20.841], [5.122, 5.047, 20.656], [-0.153, 4.905, 24.055], [3.386, 7.739, 18.816], [3.345, 3.646, 22.477], [-0.152, -0.351, 24.045], [1.603, 2.513, 20.816], [8.27, 0.376, 17.245], [9.211, 1.49, 13.37], [-0.154, 3.647, 22.476], [5.097, 3.614, 24.43], [6.848, 3.648, 22.476], [3.313, 2.5, 18.834], [-0.152, 1.124, 22.666], [8.6, 8.858, 24.41], [1.596, 6.055, 24.475], [0.347, 3.646, 14.908], [3.348, 6.369, 22.66], [-0.154, 6.369, 22.658], [8.598, 7.484, 22.942], [6.937, 2.158, 19.022], [6.779, 5.099, 18.765], [1.599, 2.238, 22.962], [8.598, 0.798, 24.484], [6.847, 6.368, 22.659], [6.849, 1.123, 22.668], [8.702, 2.51, 20.819], [6.767, 4.892, 15.435], [8.498, 6.44, 18.924], [5.1, 0.798, 24.484], [1.598, 8.86, 24.41], [1.497, 7.788, 20.656], [8.581, 4.997, 20.478], [3.343, 8.894, 22.457], [1.71, 6.415, 18.791], [3.049, 9.817, 16.657], [-0.171, 5.466, 18.739], [1.973, 5.84, 16.536], [8.119, 4.104, 13.333], [2.15, 5.344, 14.754], [1.963, 1.595, 14.015], [8.462, -0.241, 20.291], [3.629, 5.081, 18.605], [1.264, 9.237, 12.587], [9.827, 9.359, 17.039], [4.008, 2.058, 13.994], [1.712, 5.012, 20.426], [4.672, 4.291, 16.962], [3.765, 8.61, 13.547], [1.537, 7.224, 14.154], [0.028, 1.839, 14.993], [1.347, 8.775, 16.797], [3.23, -0.034, 18.792], [6.781, 7.756, 18.937], [9.84, 8.037, 18.616], [8.293, 2.624, 15.639], [3.952, 8.366, 16.167], [-0.086, 2.593, 18.8], [3.887, 3.476, 12.852], [3.45, 2.844, 10.771]]}, "run_times": ["melt and quench of 2 cells with the learned potential PET-MAD, 64 runs (170 atoms): 2,720 to 5,560 s each on 4 vCPUs (AMD EPYC, Intel Xeon).", "r²SCAN relaxation, 128 runs (170 atoms): 458 to 3,159 s each on 16 vCPUs (AMD EPYC, Intel Xeon).", "HSE06 single point, 4 runs (170 atoms): 828 to 1,350 s each on 16 vCPUs (AMD EPYC, Intel Xeon)."]}